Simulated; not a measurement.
{"formula": "La2GdB10O19", "space_group": "C2", "property": "refractive index and optical absorption", "method": {"name": "r²SCAN by independent particles, moved to HSE06's gap, without excitons, local fields, phonons or spin–orbit coupling", "program": "dft", "known_error": "We have no test on magnets, and in our tests on 54 other crystals with direct gaps over 1.2 eV, it missed the refractive index measured below the gap by 3% on average."}, "notes": ["In a magnet one shift for all transitions is crude, and those within an ion's own shell, which colour many such crystals, are missing. r²SCAN misplaces the f levels of La and Gd, so the transitions from or to them are unreliable.", "The onsets share the error of HSE06's gap. In our tests on 150 semiconductors to which it gave 1 to 4 eV, HSE06 missed the measured gap by 0.3 eV on average, and was up to about 1 eV too narrow in ionic ones.", "Coordinates of k are in the reciprocal axes of the conventional cell.", "The remaining notes are on the crystal's structure and ground state.", "The gap in r²SCAN is typically 20 to 30% too narrow, by our tests.", "r²SCAN can choose the wrong magnetic order, or give one to a crystal that really has none."], "caution": "The crystal's structure or ground state is in some doubt; see the notes after the results.", "structure": {"cell": {"a": 10.925, "b": 6.594, "c": 9.145, "beta": 92.23}, "sites": [["La", "4c", 0.1599, 0, 0.6386], ["Gd", "2a", 0, 0.1911, 0], ["B", "4c", 0.0325, 0.6761, 0.3813], ["B", "4c", 0.0721, 0.3119, 0.3774], ["B", "4c", 0.1124, 0.4489, 0.7641], ["B", "4c", 0.1732, 0.9835, 0.3007], ["B", "4c", 0.2282, 0.9829, 0.0342], ["O", "2b", 0, 0.2403, 0.5], ["O", "4c", 0.0119, 0.2975, 0.7552], ["O", "4c", 0.0751, 0.8806, 0.3788], ["O", "4c", 0.0714, 0.6477, 0.714], ["O", "4c", 0.1187, 0.5188, 0.3898], ["O", "4c", 0.1417, 0.0025, 0.1425], ["O", "4c", 0.1499, 0.4527, 0.9257], ["O", "4c", 0.1815, 0.1864, 0.3679], ["O", "4c", 0.1803, 0.0102, 0.8984], ["O", "4c", 0.214, 0.3723, 0.6814]], "relaxed_in": "r²SCAN", "starting_structure": "a guess, made by putting other elements into another crystal's structure, and relaxing or resizing it with learned potentials"}, "values": {"refractive_index_at_long_wavelengths": 1.73, "electronic_permittivity": 2.99, "refractive_index_at_589_nm": 1.75, "refractive_index_at_589_nm_by_polarisation": {"along b": 1.72, "at 21° from a": 1.76, "at 23° from c": 1.77}, "birefringence_at_long_wavelengths": 0.05, "birefringence_at_589_nm": 0.053, "abbe_number": 53, "onset_of_direct_absorption_at_1_per_μm_eV": 3.75, "onset_above_band_gap_eV": 1.02, "onset_of_direct_absorption_at_10_per_μm_eV": 7.28, "direct_absorption_at_589_nm_per_μm": 0, "efficiency_of_an_ideal_solar_cell_0.5_μm_thick_by_direct_absorption_percent": 0.3}, "ground_state": {"method": "r²SCAN", "program": "dft", "energy_above_hull_meV_per_atom": 42, "magnetic_order": "ferromagnetic", "kind_of_order_is_decided_in_this_method": false}, "notes_on_the_results": {"notes": ["Every transition is moved up by 1.47 eV, which makes the least direct gap 3.74 eV, as in HSE06. The band gap in HSE06 is 2.73 eV, and without a phonon or the flip of a spin nothing is absorbed between the two.", "The transition across r²SCAN's least direct gap, at a point near k = (0, 0.36, 0.38), is weak: its Kane energy 2|p|²/m is 0.01 eV, as a mean over polarisations. That is summed over the 2 transitions within about 0.03 eV of the lowest. No transition at that point up to 3.0 eV higher has a mean Kane energy of 1 eV.", "The polarisations' onsets lie close together: their spread, from where one reaches 1 per μm to where all do, is 0.05 eV.", "Up to 11 eV, the mean ε₂, smoothed by 0.1 eV, has a peak of 0.39 at 3.9 eV.", "Sunlight (AM1.5G) offers 3.7 mA/cm² above the band gap of 2.73 eV, of which a film 500 nm thick on a mirror, with no reflection at its front, absorbs 0.1 by direct transitions. With only the radiative loss of a perfect absorber with that gap, a film's efficiency would be 0.3%.", "The remaining notes are on the crystal's structure and ground state.", "The crystal's relaxation moved far from the starting structure.", "The magnetic order is undecided, since the lowest states are too close to rank with confidence."]}, "run_times": {"this_property": ["HSE06 single point with band energies (32 atoms, 24 k-points, bands at 5 k-points, spin-polarised): 2.1 min on 16 vCPUs (Intel Xeon).", "r²SCAN single point with independent-particle optics (32 atoms, 128 k-points, 32-point k-mesh for the optics, 211 bands, k·p interpolation between the k-points, spin-polarised): 2.1 min on 16 vCPUs (Intel Xeon).", "r²SCAN single point with independent-particle optics (32 atoms, 128 k-points, 1 k-point for the optics, 79 empty bands, spin-polarised): 2.6 min on 16 vCPUs (Intel Xeon).", "Together these used 1.8 vCPU-hours."]}}